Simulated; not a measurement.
{"formula": "HfZn", "space_group": "Pm-3m", "property": "orbital make-up of the electronic states", "method": {"name": "r²SCAN, with Löwdin's projections of the states", "program": "our DFT code", "known_error": "In our tests on 61 crystals, our DFT code and VASP agreed within 0.05 eV on a centre and 1 point on a share nine times in ten, but another choice of orbitals often changes a share by 10 to 60% of itself, and typically moves a centre by 0.1 eV, or by 0.3 for an early metal's d and 0.7 for a metal's p."}, "notes": ["Our DFT code projects the states on free atoms' orbitals, made orthogonal by Löwdin's method, and our own script averages over energy, so counts and shares are approximate.", "A shell's centre is the mean energy of the middle 80% of its filled states, over all its element's atoms, and its marks are the means around their 10% and 90% points. Its count includes its share of the bonds, so a formally empty shell has one too.", "In our tests against measurement (in arXiv:1505.05245 and arXiv:2007.11150), r²SCAN put the d states of Zn and Cd 1.6 to 3.2 eV too high.", "Energies are from the Fermi level, and states are counted down to −17 eV. A shell may have gaps between its marks, so its centre is a mean and needn't be a level. Weight in a distant band can pull a mark far out, and the centre too.", "Densities of states are of both spins, and are converged to about 5%, except beside narrow peaks and in dips. Those at the Fermi level are averaged over about 0.1 eV, so beside a steep edge they take in its tail.", "The rest of the states lies in shells that aren't named, such as most elements' outer s, or in no orbital, as between the atoms. Most metals' empty p shells aren't projected on, so their neighbours' counts and shares take in part of that weight.", "These states are calculated without spin–orbit coupling, which would split Hf 5d."], "values": {"filled_shells": {"Hf 5d": {"electrons_per_atom": 3.6, "centre_eV": -1.98, "lower_mark_eV": -5.5, "upper_mark_eV": -0.4}, "Zn 3d": {"electrons_per_atom": 9.9, "centre_eV": -7.43, "lower_mark_eV": -7.6, "upper_mark_eV": -7.2}}, "states_at_the_fermi_level_per_eV_per_atom": 0.23, "mean_states_per_eV_per_atom_in_ranges_from_the_fermi_level": {"−1.5 to 0 eV": 0.69, "−0.3 to 0 eV": 0.44, "0 to 0.3 eV": 0.13, "0 to 1.5 eV": 0.57}, "shares_at_the_fermi_level_percent": {"Hf 5d": 81, "Zn 3d": 1, "the rest": 17}, "states_at_the_fermi_level_per_eV_per_atom_of_its_element": {"Hf 5d": 0.38, "Zn 3d": 0.007}}, "structure": {"cell": {"a": 3.279}, "sites": [["Hf", "1a", 0, 0, 0], ["Zn", "1b", 0.5, 0.5, 0.5]], "relaxed_in": "r²SCAN", "starting_structure": "a calculated one from the Open Quantum Materials Database"}, "ground_state": {"method": "r²SCAN", "program": "our DFT code", "energy_above_hull_meV_per_atom": 11, "magnetic_order": "none"}, "notes_on_the_results": {"notes": ["Within 1.5 eV of the Fermi level the density of states, per eV and atom and averaged over about 0.1 eV, is highest (1.32) at −0.70 eV. It stays above half of that from −0.93 to −0.33 eV. Within 1.5 eV of the Fermi level it is lowest (0.11) at +0.15 eV.", "The remaining notes are on the crystal's structure and ground state.", "The crystal's relaxation began in space group P4/mmm with 2 atoms in the primitive cell, and ended within 0.03 Å of the higher symmetry of space group Pm-3m."]}, "run_times": {"this_property": ["Our DFT code, r²SCAN single point with density of states (2 atoms, 11×11×11 k-mesh, 20×20×20 k-mesh for the density of states): 5 s on 4 vCPUs (Intel Xeon)."]}}